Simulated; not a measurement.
{"formula": "MnWO4", "space_group": "P2/c", "property": "formation and cohesive energy", "units": {"formation energy": "eV per atom", "cohesive energy": "eV per atom"}, "notes": ["The measured volume is a single paper's, mostly at room temperature, and other papers' can differ from it by 1 or 2%.", "These energies are for 0 K, without zero-point motion, and without spin–orbit coupling unless their method names it.", "The starting structure is a measured one from the Crystallography Open Database, with 12 atoms in the primitive cell.", "The ground states with a U are in r²SCAN+U (U = 1.7 eV on Mn and 3 eV on W) and PBE+U (U = 3.9 eV on Mn and 6.2 eV on W).", "Each ground state has the lowest of a few collinear magnetic orders, which needn't be the real crystal's.", "A method without structure_from relaxed the crystal itself. Its time sums all of its runs on this crystal, with any search of magnetic orders. A method with structure_from starts from that ground state, whose runs its time leaves out, and so does one with relaxed_again_from, which then relaxes the crystal by its own method. Runs on elements and free atoms, which many crystals share, are mostly left out too. Machines differ, so like runs' times can differ severalfold. K-points are counted before symmetry."], "caution": "Some of these results are doubtful; see the notes after them.", "calculated": {"learned potentials": [{"method": "PET-OMATPES (a learned potential that was trained on r²SCAN), at its own relaxed structure and not DFT's", "program": "UPET 0.3.1; MACE 0.3.16; ASE 3.30", "values": {"formation energy": -2.283}, "vCPU_hours": 2.5, "longest_run": "The learned potentials MACE-MPA-0, PET-MAD, PET-OMat and PET-OMATPES, relaxation in each (196 atoms): 4.3 min on 16 vCPUs (AMD EPYC)"}], "the local density approximation": [{"method": "LDA", "program": "our DFT code", "notes": ["Its PAW files were made for PBE, and in tests two programs' LDA formation energies typically differed by 0.01 eV per atom, and by 0.02 in oxides."], "values": {"formation energy": -2.174}, "magnetic_order": "antiferromagnetic", "vCPU_hours": 4.7, "longest_run": "Our DFT code, LDA relaxation (48 atoms, 36 k-points, spin-polarised, 8 steps): 6.5 min on 16 vCPUs (Intel Xeon)"}], "GGAs": [{"method": "BLYP", "program": "our DFT code", "values": {"formation energy": -2.123}, "magnetic_order": "antiferromagnetic", "vCPU_hours": 4.0, "longest_run": "Our DFT code, BLYP relaxation (48 atoms, 18 k-points, spin-polarised, 7 steps): 5.7 min on 16 vCPUs (Intel Xeon)"}, {"method": "PBE", "program": "VASP 6.6.1", "values": {"formation energy": -1.961}, "magnetic_order": "antiferromagnetic"}, {"method": "PBE", "program": "our DFT code", "values": {"formation energy": -1.963}, "magnetic_order": "antiferromagnetic", "vCPU_hours": 3.8, "longest_run": "Our DFT code, PBE single point with band energies (48 atoms, 64 k-points, bands at 38 k-points, spin-polarised): 4.1 min on 16 vCPUs (Intel Xeon)"}, {"method": "PBEsol", "program": "our DFT code", "values": {"formation energy": -1.979}, "magnetic_order": "antiferromagnetic", "vCPU_hours": 2.3, "longest_run": "Our DFT code, PBEsol relaxation (24 atoms, 36 k-points, spin-polarised, 7 steps): 76 s on 16 vCPUs (Intel Xeon)"}, {"method": "PBEsol", "program": "VASP 6.6.1", "values": {"formation energy": -1.982}, "magnetic_order": "antiferromagnetic"}, {"method": "revPBE", "program": "our DFT code", "values": {"formation energy": -1.851}, "magnetic_order": "antiferromagnetic", "vCPU_hours": 4.1, "longest_run": "Our DFT code, revPBE single point with band energies (48 atoms, 64 k-points, bands at 49 k-points, spin-polarised): 3.9 min on 16 vCPUs (Intel Xeon)"}, {"method": "RPBE", "program": "our DFT code", "values": {"formation energy": -1.857}, "magnetic_order": "antiferromagnetic", "vCPU_hours": 4.4, "longest_run": "Our DFT code, RPBE single point with band energies (48 atoms, 64 k-points, bands at 49 k-points, spin-polarised): 4.5 min on 16 vCPUs (Intel Xeon)"}], "GGAs with dispersion forces": [{"method": "BEEF-vdW", "program": "VASP 6.6.1", "values": {"formation energy": -2.044}, "magnetic_order": "antiferromagnetic"}, {"method": "optB86b-vdW", "program": "VASP 6.6.1", "values": {"formation energy": -2.125}, "magnetic_order": "antiferromagnetic"}, {"method": "optB88-vdW", "program": "VASP 6.6.1", "values": {"formation energy": -2.223}, "magnetic_order": "antiferromagnetic"}, {"method": "PBE+D3", "program": "our DFT code", "caution": "Some of these results are doubtful; see the notes after them.", "values": {"formation energy": -2.01}, "magnetic_order": "antiferromagnetic", "vCPU_hours": 1.4, "longest_run": "Our DFT code, PBE+D3 single point (12 atoms, 288 k-points, spin-polarised): 40 s on 4 vCPUs (Intel Xeon)"}, {"method": "rev-vdW-DF2", "program": "VASP 6.6.1", "values": {"formation energy": -2.11}, "magnetic_order": "antiferromagnetic"}, {"method": "revPBE+D3", "program": "our DFT code", "caution": "Some of these results are doubtful; see the notes after them.", "values": {"formation energy": -1.941}, "magnetic_order": "antiferromagnetic", "vCPU_hours": 1.8, "longest_run": "Our DFT code, revPBE+D3 relaxation (12 atoms, 150 k-points, spin-polarised, 8 steps): 83 s on 16 vCPUs (Intel Xeon)"}, {"method": "rVV10", "program": "VASP 6.6.1", "values": {"formation energy": -2.15}, "magnetic_order": "antiferromagnetic"}, {"method": "vdW-DF-cx", "program": "VASP 6.6.1", "values": {"formation energy": -2.052}, "magnetic_order": "antiferromagnetic", "notes_on_the_results": {"notes": ["Its formation energy is from antiferromagnetic fcc Mn (space group Fm-3m, not its usual form), bcc W (space group Im-3m) and O₂ molecules."]}}, {"method": "vdW-DF2", "program": "VASP 6.6.1", "values": {"formation energy": -2.328}, "magnetic_order": "antiferromagnetic"}, {"method": "vdW-DF3-opt2", "program": "VASP 6.6.1", "values": {"formation energy": -2.139}, "magnetic_order": "antiferromagnetic", "notes_on_the_results": {"notes": ["Its formation energy is from antiferromagnetic fcc Mn (space group Fm-3m, not its usual form), bcc W (space group Im-3m) and O₂ molecules."]}}, {"method": "BEEF-vdW, with its ensemble's spread", "program": "VASP 6.6.1", "relaxed_again_from": "r²SCAN+U", "magnetic_order_of_its_ground_state": "antiferromagnetic", "uncertainty_of_the_calculation": {"formation energy": 0.27}, "values": {"formation energy": -2.044}}], "meta-GGAs": [{"method": "LAK", "program": "VASP 6.6.1", "values": {"formation energy": -2.421}, "magnetic_order": "antiferromagnetic"}, {"method": "MS2", "program": "VASP 6.6.1", "values": {"formation energy": -2.055}, "magnetic_order": "antiferromagnetic", "notes_on_the_results": {"notes": ["Its formation energy is from antiferromagnetic distorted δ-Mn (space group I4/mmm, not its usual form), bcc W (space group Im-3m) and O₂ molecules."]}}, {"method": "revTPSS", "program": "VASP 6.6.1", "notes": ["In our tests this functional took one or more elements, which it isn't run on, to energies that seem too low by over 0.1 eV per atom. A compound could do the same."], "values": {"formation energy": -1.941}, "magnetic_order": "antiferromagnetic"}, {"method": "r²SCAN", "program": "our DFT code", "values": {"formation energy": -2.302, "cohesive energy": 6.06}, "magnetic_order": "antiferromagnetic", "vCPU_hours": 2.9, "longest_run": "Our DFT code, r²SCAN relaxation (24 atoms, 36 k-points, spin-polarised, 5 steps): 2.3 min on 16 vCPUs (Intel Xeon)"}, {"method": "r²SCAN", "program": "VASP 6.6.1", "values": {"formation energy": -2.31, "cohesive energy": 6.05}, "magnetic_order": "antiferromagnetic"}, {"method": "r²SCAN", "program": "ABINIT 10.8.3", "notes": ["With this program's PAW files, the formation energies of some oxides, nitrides and fluorides lay 0.04 to 0.07 eV per atom from another program's in tests."], "values": {"formation energy": -2.285}, "magnetic_order": "antiferromagnetic"}, {"method": "r²SCAN+D3", "program": "our DFT code", "caution": "Some of these results are doubtful; see the notes after them.", "values": {"formation energy": -2.329}, "magnetic_order": "antiferromagnetic", "vCPU_hours": 2.5, "longest_run": "Our DFT code, r²SCAN+D3 single point with band energies (24 atoms, 150 k-points, bands at 95 k-points, spin-polarised): 1.9 min on 16 vCPUs (Intel Xeon)"}, {"method": "r²SCAN+D4", "program": "our DFT code", "values": {"formation energy": -2.348}, "magnetic_order": "antiferromagnetic", "vCPU_hours": 2.6, "longest_run": "Our DFT code, r²SCAN+D4 relaxation (24 atoms, 36 k-points, spin-polarised, 8 steps): 96 s on 16 vCPUs (Intel Xeon)"}, {"method": "r²SCAN+rVV10", "program": "our DFT code", "values": {"formation energy": -2.34, "cohesive energy": 6.22}, "magnetic_order": "antiferromagnetic", "vCPU_hours": 3.1, "longest_run": "Our DFT code, r²SCAN+rVV10 single point (12 atoms, 300 k-points, spin-polarised): 2.4 min on 16 vCPUs (Intel Xeon)", "notes_on_the_results": {"notes": ["Its formation energy is from antiferromagnetic δ-Mn (space group Im-3m, lower in r²SCAN+rVV10 than its usual form), bcc W (space group Im-3m) and O₂ molecules."]}}, {"method": "SCAN", "program": "VASP 6.6.1", "values": {"formation energy": -2.265}, "magnetic_order": "antiferromagnetic"}, {"method": "r²SCAN+rVV10, corrected for spin–orbit coupling", "program": "our DFT code", "structure_from": "r²SCAN+rVV10", "spin_orbit_shift_from": {"formation energy": "r²SCAN+rVV10+SOC in our DFT code", "cohesive energy": "r²SCAN+rVV10+SOC in our DFT code"}, "values": {"formation energy": -2.331, "cohesive energy": 6.15}, "vCPU_hours": 0.76, "longest_run": "Our DFT code, r²SCAN+rVV10+SOC single point with band energies (24 atoms, 24 k-points, bands at 17 k-points): 2.9 min on 16 vCPUs (Intel Xeon)", "notes_on_the_results": {"notes": ["Its formation energy is from antiferromagnetic δ-Mn (space group Im-3m, lower in r²SCAN+rVV10 than its usual form), bcc W (space group Im-3m) and O₂ molecules."]}}, {"method": "r²SCAN, corrected for spin–orbit coupling", "program": "our DFT code", "structure_from": "r²SCAN", "spin_orbit_shift_from": {"formation energy": "r²SCAN+SOC in our DFT code", "cohesive energy": "r²SCAN+SOC in our DFT code"}, "values": {"formation energy": -2.292, "cohesive energy": 5.99}, "vCPU_hours": 1.0, "longest_run": "Our DFT code, r²SCAN+SOC single point with band energies (24 atoms, 24 k-points, bands at 17 k-points): 3.7 min on 16 vCPUs (Intel Xeon)"}], "functionals with a Hubbard U": [{"method": "PBE+U", "program": "our DFT code", "is_fitted_to_such_measurements": true, "notes": ["The reference energies of O₂, F₂, Cl₂ and each metal with a U, and most values of U, were fitted to measured formation enthalpies, which may have included this crystal's."], "values": {"formation energy": -2.245}, "magnetic_order": "antiferromagnetic", "vCPU_hours": 1.2, "longest_run": "Our DFT code, PBE+U single point (12 atoms, 256 k-points, spin-polarised): 1.8 min on 4 vCPUs (Intel Xeon)"}, {"method": "r²SCAN+U", "program": "our DFT code", "is_fitted_to_such_measurements": true, "notes": ["The formation energy isn't corrected for the coupling, since this method fits the reference for elemental W to measurements.", "The reference energies of O₂, F₂, Cl₂ and each metal with a U, and most values of U, were fitted to measured formation enthalpies, which may have included this crystal's."], "values": {"formation energy": -2.255}, "magnetic_order": "antiferromagnetic", "vCPU_hours": 1.9, "longest_run": "Our DFT code, r²SCAN+U single point with band energies (24 atoms, 150 k-points, bands at 95 k-points, spin-polarised): 96 s on 16 vCPUs (Intel Xeon)"}], "hybrid functionals": [{"method": "B3LYP", "program": "our DFT code", "values": {"formation energy": -2.339}, "magnetic_order": "antiferromagnetic", "vCPU_hours": 19, "longest_run": "Our DFT code, B3LYP relaxation (24 atoms, 24 k-points, spin-polarised, 7 steps): 35 min on 16 vCPUs (Intel Xeon)"}, {"method": "HSE06", "program": "our DFT code", "values": {"formation energy": -2.163}, "magnetic_order": "antiferromagnetic", "vCPU_hours": 18, "longest_run": "Our DFT code, HSE06 single point with band energies (24 atoms, 30 k-points, bands at 6 k-points, spin-polarised): 18 min on 16 vCPUs (Intel Xeon)"}, {"method": "HSEsol", "program": "our DFT code", "values": {"formation energy": -2.225}, "magnetic_order": "antiferromagnetic", "vCPU_hours": 22, "longest_run": "Our DFT code, HSEsol relaxation (24 atoms, 24 k-points, spin-polarised, 6 steps): 34 min on 16 vCPUs (Intel Xeon)"}, {"method": "PBE0", "program": "our DFT code", "values": {"formation energy": -2.175}, "magnetic_order": "antiferromagnetic", "vCPU_hours": 23, "longest_run": "Our DFT code, PBE0 relaxation (24 atoms, 24 k-points, spin-polarised, 7 steps): 35 min on 16 vCPUs (Intel Xeon)"}, {"method": "r²SCAN0", "program": "our DFT code", "values": {"formation energy": -2.333}, "magnetic_order": "antiferromagnetic", "vCPU_hours": 15, "longest_run": "Our DFT code, r²SCAN0 relaxation (24 atoms, 24 k-points, spin-polarised, 8 steps): 21 min on 16 vCPUs (Intel Xeon)"}, {"method": "r²SCANh", "program": "our DFT code", "values": {"formation energy": -2.322}, "magnetic_order": "antiferromagnetic", "vCPU_hours": 13, "longest_run": "Our DFT code, r²SCANh relaxation (24 atoms, 24 k-points, spin-polarised, 6 steps): 12 min on 16 vCPUs (Intel Xeon)"}, {"method": "HSE06, corrected for spin–orbit coupling", "program": "our DFT code", "structure_from": "HSE06", "spin_orbit_shift_from": {"formation energy": "r²SCAN+SOC in our DFT code"}, "values": {"formation energy": -2.154}, "vCPU_hours": 1.4, "longest_run": "Our DFT code, r²SCAN+SOC single point with band energies (24 atoms, 24 k-points, bands at 17 k-points): 5.4 min on 16 vCPUs (Intel Xeon)"}]}, "without_a_value": [{"methods": ["AM05 in VASP"], "why": "It ran, and gave no value of this that we count. Its report says: Elemental O couldn't be calculated in AM05, so there is no formation energy."}, {"methods": ["r²SCAN-L in VASP"], "why": "Our set-up doesn't run it."}, {"methods": ["OFR2 in VASP"], "why": "Our set-up doesn't run it."}, {"methods": ["AFQMC on cohesion"], "why": "Our set-up doesn't run it: As it's set up here, AFQMC walks closed shells at one k-point, so it takes only an insulator without moments, and this crystal isn't one."}, {"methods": ["diffusion Monte Carlo on cohesion"], "why": "Our set-up doesn't run it: As it's set up here, diffusion Monte Carlo takes only an insulator without moments, and this crystal isn't one."}, {"methods": ["the RPA on formation and cohesion"], "why": "Our set-up doesn't run it: For the magnetic cell of this crystal, with 24 atoms in 274 Å³, one of the RPA's runs could outlast the 20 hours on 32 vCPUs that a run is given here. The time also goes by a cell's electrons and its symmetry, and is longer for a metal, a magnet or a narrow gap, which take a finer k-mesh here."}], "notes_on_the_results": {"notes_on_several_methods": [{"methods": ["BLYP", "PBE", "PBEsol", "revPBE", "RPBE", "BEEF-vdW"], "note": "Its formation energy is from α-Mn (space group I-43m, taken as ferrimagnetic, unlike the real metal), bcc W (space group Im-3m) and O₂ molecules."}, {"methods": ["optB86b-vdW", "optB88-vdW", "PBE+D3", "rev-vdW-DF2", "revPBE+D3", "rVV10", "vdW-DF2", "revTPSS"], "note": "Its formation energy is from antiferromagnetic γ-Mn (space group I4/mmm, not its usual form), bcc W (space group Im-3m) and O₂ molecules."}, {"methods": ["PBE+D3", "revPBE+D3", "r²SCAN+D3", "HSE06+D3"], "note": "D3's coefficients change steeply with this crystal's size, which may have given it a false cell, energy, modulus or magnetic order."}, {"methods": ["LAK", "r²SCAN+D3", "r²SCAN+D4", "SCAN", "B3LYP", "HSE06", "HSEsol", "PBE0", "r²SCAN0", "r²SCANh", "HSE06, corrected for spin–orbit coupling"], "note": "Its formation energy is from antiferromagnetic δ-Mn (space group Im-3m, not its usual form), bcc W (space group Im-3m) and O₂ molecules."}, {"methods": ["r²SCAN", "r²SCAN, corrected for spin–orbit coupling"], "note": "Its formation energy is from antiferromagnetic δ-Mn (space group Im-3m, lower in r²SCAN than its usual form), bcc W (space group Im-3m) and O₂ molecules."}]}}